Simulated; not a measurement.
{"formula": "Y3MoO7", "space_group": "C222_1", "property": "lattice thermal conductivity", "of": {"temperature_K": 300}, "method": {"name": "harmonic phonons by finite displacements in r²SCAN+U", "program": "Our DFT code for the forces and phonopy 4.13 for the interpolation, with our own scripts for the force constants and sums", "known_error": "In our tests of r²SCAN, 11 of 136 crystals with a measured structure had an imaginary mode, and in 7 crystals whose lowest mode was at 20i to 73i cm⁻¹, VASP's lay within 9 cm⁻¹ of it."}, "notes": ["Wavevectors q are in the reciprocal axes of the conventional cell. After ≡ comes the shortest equivalent one.", "The remaining notes are on the crystal's structure and ground state.", "The gap in r²SCAN+U may be too narrow, but a U on Mo or W can also open a gap in a crystal that is really a metal.", "r²SCAN+U can choose the wrong magnetic order, or give one to a crystal that really has none.", "A U can give moments to a compound with one d electron that really has none, as it does the metal SrVO₃, and VO₂, whose ions really pair."], "caution": "Some of these results are doubtful; see the notes after them.", "values": {"conductivity_W_per_m_K": null}, "structure": {"cell": {"a": 7.446, "b": 10.436, "c": 7.406}, "sites": [["Y", "4a", 0.0251, 0, 0], ["Y", "8c", 0.2321, 0.2675, 0.7545], ["Mo", "4a", 0.5017, 0, 0], ["O", "4b", 0, 0.1306, 0.25], ["O", "4b", 0, 0.5727, 0.25], ["O", "4b", 0, 0.8631, 0.25], ["O", "8c", 0.1872, 0.375, 0.0354], ["O", "8c", 0.2026, 0.3782, 0.4736]], "relaxed_in": "r²SCAN+U (U = 2.7 eV on Mo)", "starting_structure": "a calculated one from the Alexandria database"}, "ground_state": {"method": "r²SCAN+U", "program": "our DFT code", "energy_above_hull_meV_per_atom": 1, "magnetic_order": "ferromagnetic", "kind_of_order_is_decided_in_this_method": false}, "notes_on_the_results": {"notes": ["No conductivity was calculated, since the Boltzmann equation needs every phonon to be real.", "There are imaginary modes at 6 of the 6 wavevectors that were calculated. The lowest calculated mode is 208i cm⁻¹ at the zone-boundary point q = (1, 0, 0) ≡ (0, 1, 0). It has 83% of its kinetic energy on O and 17% on Y. O moves furthest. So the crystal would distort at 0 K, unless zero-point motion prevents it. Heat can make such a structure stable, which harmonic phonons can't show.", "The remaining notes are on the crystal's structure and ground state.", "The magnetic order is undecided, since the lowest states are too close to rank with confidence.", "The gap depends on the order: in r²SCAN+U and on the same k-points, another state, with opposed spins and no net moment, has a gap that is 0.17 eV wider."]}, "run_times": {"this_property": ["Our DFT code, r²SCAN+U single point, 158 runs (spin-polarised): from 31 s (22 atoms, 128 k-points) to 3.1 min (44 atoms, 64 k-points) on 16 vCPUs (AMD EPYC), summing to 5.1 h.", "Our DFT code, PBEsol+U single point, 5 runs (22 atoms, spin-polarised): from 14 s (16 k-points, light settings) to 72 s (128 k-points) on 4 vCPUs (Intel Xeon), summing to 2.7 min.", "Our DFT code, PBEsol+U search for the lowest filling of the orbitals, 2 runs (22 atoms, 8 k-points, spin-polarised, light settings): 15 s to 2.0 min each on 4 vCPUs (Intel Xeon).", "Our DFT code, PBEsol+U relaxation (22 atoms, 36 k-points, spin-polarised, 6 steps): 18 s on 16 vCPUs (AMD EPYC).", "Our DFT code, PBEsol+U single point with band energies, 2 runs (22 atoms, 128 k-points, spin-polarised): 19 s (bands at 11 k-points) and 26 s (bands at 53 k-points) on 16 vCPUs (AMD EPYC).", "Our DFT code, PBEsol+U DFPT permittivity and Born charges with their ground state (22 atoms, 72 k-points, 288-point k-mesh for the field's response in a reduced basis, spin-polarised): 5.2 min on 16 vCPUs (AMD EPYC).", "phonopy, phonon spectrum and thermal properties from given force constants (22 atoms): 4 s on 4 vCPUs (AMD EPYC).", "phonopy, phonon density of states from given force constants (22 atoms): 3 s on 4 vCPUs (AMD EPYC).", "Together these used 84 vCPU-hours."]}}